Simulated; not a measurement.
{"material": "amorphous Ge₁₇As₈Se₇₅", "nominal_atomic_percent": {"As": 8.0, "Ge": 17.0, "Se": 75.0}, "how_its_cells_were_made": "A learned potential (a NEP) cooled 6 melts of about 100 atoms (starting temperature 1200 K) at 0.7 K/ps, under 0.3 GPa, and another, PET-MAD, annealed them. VASP, in r²SCAN+rVV10 without spin, then relaxed each glass's atoms and volume at 0 K. The melts were cooled under a load, which was chosen to bring six trial glasses near their measured densities. So fast a quench leaves more disorder than a real glass has, and the composition may really crystallise or unmix.", "cell": "Number 5 of 6. One cell's values scatter about the glass's.", "atoms_in_the_cell": {"As": 8, "Ge": 17, "Se": 75}, "structure": {"method": "A learned potential's quench, last relaxed in r²SCAN+rVV10 by our DFT code.", "cubic_cell_side_angstrom": 14.627, "positions_angstrom": {"As": [[5.28, 3.43, 14.35], [1.94, 14.61, 14.17], [1.32, 8.52, 2.13], [6.6, 0.1, 1.75], [8.09, 2.83, 3.2], [1.87, 3.11, 13.96], [1.69, 12.17, 10.51], [8.45, 10.37, 11.97]], "Ge": [[6.8, 12.68, 4.72], [0.45, 9.3, 8.69], [7.46, 14.03, 9.74], [10.83, 12.15, 9.94], [1.24, 1.29, 8.79], [4.6, 6.79, 6.94], [7.07, 9.28, 5.73], [1.12, 2.82, 5.56], [11.45, 5.2, 3.23], [6.16, 4.55, 9.1], [14.3, 11.14, 2.65], [5.53, 12.01, 10.95], [3.58, 6.24, 14.04], [9.21, 5.01, 8.5], [11.93, 2.9, 5.32], [0.16, 1.2, 11.68], [4.31, 9.03, 0.49]], "Se": [[5.31, 13.34, 8.98], [5.55, 11.11, 5.95], [11.89, 13.75, 2.1], [8.25, 8.33, 13.31], [1.72, 5.2, 0.5], [9.26, 10.2, 5.86], [3.15, 5.22, 3.69], [6.6, 8.04, 3.76], [13.63, 1.08, 9.61], [12.46, 8.13, 13.43], [5.99, 1.52, 13.12], [1.07, 13.07, 2.85], [14.62, 10.9, 11.69], [11.41, 2.81, 3.0], [0.22, 9.36, 4.12], [7.91, 5.37, 10.48], [13.77, 1.48, 5.75], [10.18, 13.12, 0.64], [5.01, 14.6, 14.58], [13.18, 6.05, 1.85], [0.12, 8.67, 10.94], [8.94, 0.68, 4.15], [10.99, 6.68, 12.21], [3.48, 11.84, 12.17], [11.21, 11.97, 13.52], [3.6, 0.41, 6.33], [12.31, 5.42, 10.79], [4.19, 5.88, 9.1], [7.23, 13.34, 12.01], [0.14, 10.01, 0.62], [0.96, 7.42, 7.27], [7.5, 4.44, 0.11], [9.02, 9.36, 0.59], [11.22, 13.61, 11.79], [3.35, 9.82, 2.5], [12.16, 11.81, 3.4], [0.93, 4.96, 4.51], [2.87, 8.28, 6.19], [1.3, 1.64, 1.16], [4.61, 4.83, 12.44], [10.19, 2.07, 6.71], [10.23, 7.17, 8.21], [5.49, 2.4, 9.79], [2.41, 1.23, 10.87], [8.87, 11.64, 4.03], [12.43, 6.61, 8.72], [10.88, 3.28, 8.63], [7.42, 4.27, 7.09], [7.8, 6.07, 4.14], [2.8, 8.39, 13.38], [5.31, 13.05, 2.93], [8.78, 2.66, 0.85], [7.77, 1.72, 9.7], [1.8, 3.34, 7.76], [14.37, 3.25, 12.8], [14.45, 13.96, 13.14], [5.29, 6.91, 0.95], [10.38, 9.91, 10.52], [2.42, 12.74, 0.99], [13.15, 10.2, 7.56], [5.7, 10.74, 14.23], [4.67, 4.88, 5.43], [6.59, 9.93, 10.47], [12.78, 12.31, 8.49], [2.39, 10.66, 8.77], [11.81, 7.82, 1.0], [9.31, 13.25, 8.47], [2.67, 1.4, 4.42], [7.17, 10.84, 1.39], [9.56, 6.49, 2.54], [5.83, 2.12, 2.84], [7.32, 0.14, 5.78], [12.15, 5.26, 5.52], [1.76, 14.06, 7.39], [6.59, 7.95, 7.6]]}}, "density": {"method": "The volume that VASP's r²SCAN+rVV10 gave after the learned potential's quench.", "known_error": "It was about 4% under the measured density in 32 chalcogenide glasses and films.", "g_per_cm3": 4.12}, "thermal_conductivity": {"method": "Calculated by the harmonic theory of Allen and Feldman, in r²SCAN+rVV10 without spin, by our plane-wave PAW DFT code. That relaxed the cell's atoms again at its volume, to 0.003 eV/Å, and found its force constants by perturbation theory, at 300 eV and Γ. They were interpolated to 4×4×4 wavevectors, with the long-ranged forces of the Born charges. A mode's diffusivity sums its couplings to the others by the heat flux, and we gave that sum's delta function a Gaussian's standard deviation of 0.38 meV, which is four spacings of the lower half of the modes. The modes have Bose–Einstein statistics, and the structure is frozen at every temperature. Anharmonicity, the long free paths of sound waves, any electrons' heat and a film's interfaces are left out.", "known_error": "It usually reads low, and it failed its check on changes. For about 35 chalcogenide glasses and films at room temperature, it gave a median of about 0.75 of the measured value, and 0.6 to 1.15 for eight in ten. Most bulk selenides read about 0.7, as did Ge₂Sb₂Te₅, the best-measured film, while one laboratory's films and two Te-rich glasses mostly read high. It followed the changes among bulk Ge–Ga–Se glasses, but among like tellurides it did worse than assuming none. Other temperatures are unchecked, and many such glasses soften or crystallise below 600 K.", "at_300_k_w_per_m_k": 0.126, "along_x_y_and_z_at_300_k_w_per_m_k": [0.118, 0.145, 0.115], "by_temperature_w_per_m_k": {"100 K": 0.114, "150 K": 0.12, "200 K": 0.123, "250 K": 0.125, "300 K": 0.126, "400 K": 0.127, "500 K": 0.127, "600 K": 0.128}}, "dielectric_response": {"method": "Perturbation theory in r²SCAN+rVV10 by our DFT code, on one shifted k-point, with the ions' part from the harmonic modes at Γ. One soft mode can dominate that part in a cell.", "known_error": "These weren't checked against measurements, and defect levels in a quenched cell's gap can inflate them. In 99 chalcogenide cells the electronic constant was a median 6% above that of a method in VASP, and the static one 9%.", "electronic_dielectric_constant": 6.46, "static_dielectric_constant": 8.14, "mean_born_charges_e": {"As": 1.56, "Ge": 2.39, "Se": -0.71}}, "run_times": ["r²SCAN+rVV10 relaxation, perturbation theory with a field and Allen–Feldman sums in our DFT code (100 atoms): 1,402 s on 16 vCPUs (AMD EPYC)."]}